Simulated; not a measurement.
{"formula": "TiNi6Pd", "space_group": "P4/mmm", "property": "plasma frequency and Fermi velocity", "method": {"name": "r²SCAN", "program": "The DFT code and BoltzTraP2 26.3.1", "known_error": "In our tests on 28 metals, its plasma frequencies missed the measured ones by 13% in the median and were mostly too high, most of all in the magnets Fe and FeSn, at 1.7 and 2.6 times the measured."}, "notes": ["BoltzTraP2 interpolated the bands from 210 irreducible k-points. The sums over the Fermi surface are at 300 K, without spin–orbit coupling. The plasma frequency is Drude's, unscreened. All electrons are taken to have one mean free path λ, which isn't calculated. Correlations that make electrons heavier are left out.", "These are the figures of the magnetic order that is given, and can change much with that order."], "caution": "The crystal's structure or ground state is in some doubt; see the notes after the results.", "structure": {"cell": {"a": 5.084, "c": 3.578}, "sites": [["Ti", "1a", 0, 0, 0], ["Ni", "2f", 0, 0.5, 0], ["Ni", "4k", 0.2468, 0.2468, 0.5], ["Pd", "1c", 0.5, 0.5, 0]], "relaxed_in": "r²SCAN", "starting_structure": "a calculated one from the Alexandria database"}, "values": {"plasma_frequency_eV": 4.08, "rms_fermi_velocity_1e5_m_per_s": 2.57, "resistivity_times_mean_free_path_1e-16_ohm_m2": 9.6, "lowest_plasma_frequency_eV": 3.95, "highest_plasma_frequency_eV": 4.14, "resistivity_times_mean_free_path_along_best_axis_1e-16_ohm_m2": 9.58, "resistivity_times_mean_free_path_along_worst_axis_1e-16_ohm_m2": 9.61, "spin_polarisation_of_current_percent": 20}, "ground_state": {"method": "r²SCAN", "program": "dft", "energy_above_hull_meV_per_atom": 100, "magnetic_order": "ferrimagnetic"}, "notes_on_the_results": {"notes": ["The plasma frequency is 4.14 eV in the ab plane and 3.95 along c, with a root mean square of 4.08.", "The resistivity times λ is 9.61 × 10⁻¹⁶ Ω m² in the ab plane and 9.58 along c, with a harmonic mean of 9.60.", "The mean plasma frequency is 3.16 eV for the majority spin and 2.58 eV for the minority spin, which add in squares. In these sums the two spins have 0.20 and 0.92 states per eV and atom, with root-mean-square velocities of 4.72 and 1.79 × 10⁵ m/s. With one relaxation time, the current's spin polarisation is 20%, in favour of the majority spin.", "The remaining notes are on the crystal's structure and ground state.", "DFT often gives a metal weak moments that the real one lacks, so this one's may not be real."]}, "run_times": {"this_property": ["r²SCAN single point with band energies, 3 runs (8 atoms, 900 k-points, spin-polarised): from 10 s (bands at 90 k-points) to 23 s (bands at 320 k-points) on 16 vCPUs (AMD EPYC), summing to 54 s.", "BoltzTraP2, band interpolation and Boltzmann transport, 2 runs (8 atoms, 16 bands): 9 s (90 irreducible k-points) and 11 s (210 irreducible k-points) on 4 vCPUs (AMD EPYC).", "Together these used 16 vCPU-minutes."]}}